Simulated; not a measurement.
{"formula": "La4O2Se3", "space_group": "C2/m", "property": "plasma frequency and Fermi velocity", "method": {"name": "r²SCAN", "program": "The DFT code and BoltzTraP2 26.3.1", "known_error": "In our tests on 28 metals, its plasma frequencies missed the measured ones by 13% in the median and were mostly too high, most of all in the magnets Fe and FeSn, at 1.7 and 2.6 times the measured."}, "notes": ["BoltzTraP2 interpolated the bands from 1986 irreducible k-points. The sums over the Fermi surface are at 300 K, without spin–orbit coupling. The plasma frequency is Drude's, unscreened. All electrons are taken to have one mean free path λ, which isn't calculated. Correlations that make electrons heavier are left out."], "structure": {"cell": {"a": 13.44, "b": 4.111, "c": 9.272, "beta": 122.49}, "sites": [["La", "4i", 0.107, 0, 0.3967], ["La", "4i", 0.3152, 0, 0.8914], ["O", "4i", 0.3101, 0, 0.6294], ["Se", "2a", 0, 0, 0], ["Se", "4i", 0.3855, 0, 0.2806]], "relaxed_in": "r²SCAN", "starting_structure": "a calculated one from the Alexandria database"}, "values": {"plasma_frequency_eV": 2.45, "rms_fermi_velocity_1e5_m_per_s": 3.87, "resistivity_times_mean_free_path_1e-16_ohm_m2": 34.6, "lowest_plasma_frequency_eV": 1.03, "highest_plasma_frequency_eV": 3.38, "resistivity_times_mean_free_path_along_best_axis_1e-16_ohm_m2": 19.9, "resistivity_times_mean_free_path_along_worst_axis_1e-16_ohm_m2": 170}, "ground_state": {"method": "r²SCAN", "program": "dft", "energy_above_hull_meV_per_atom": 85, "magnetic_order": "none"}, "notes_on_the_results": {"notes": ["The plasma frequency is 3.38 eV along b, 2.36 at 7° from a and 1.03 at 7° from the normal to the ab plane, with a root mean square of 2.45. On their own k-mesh, these sums have 0.37 states per eV and atom at the Fermi level.", "The resistivity times λ is 19.9 × 10⁻¹⁶ Ω m² along b, 32.6 at 4° from a and 170 at 4° from the normal to the ab plane, with a harmonic mean of 34.6."]}, "run_times": {"this_property": ["r²SCAN single point with band energies, 7 runs (9 atoms, 200 k-points): from 7 s (bands at 104 k-points) to 2.1 min (bands at 1,986 k-points) on 16 vCPUs, summing to 5.0 min.", "BoltzTraP2, band interpolation and Boltzmann transport, 4 runs (9 atoms, 3 bands): from 2 s (104 irreducible k-points) to 18 s (1,986 irreducible k-points) on 4 vCPUs (AMD EPYC), summing to 25 s.", "Together these used 82 vCPU-minutes."]}}